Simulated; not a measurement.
{"formula": "CaMg2Rh2", "space_group": "P4/mbm", "property": "relaxed structure and formation energy", "method": {"name": "r²SCAN", "program": "dft", "known_error": "On alloys and other crystals with few anions or none in our tests, it missed measured formation enthalpies by 0.05 eV per atom and volumes by 1.5% on average. Its competing phases and elements may have used any of our builds. Put on one zero, their energies agreed within 0.13 meV per atom in nine of ten, but about one magnetic run in fifty ended in another state."}, "notes": ["A learned potential took the relaxation's first steps, and DFT finished it. No distortion of lower symmetry was looked for, except any that an order of spins or orbitals brings, so the crystal may be unstable against one.", "The hull is built from a list of measured and predicted phases of these elements, in the same method. Most of those were relaxed by a learned potential and then loosely by DFT, which in a few left the potential's cell as it was.", "In our tests the cohesive energies of 22 transition metals missed by 0.4 eV per atom on average, and a compound carries its elements' errors in proportion.", "The states at the Fermi level are averaged over about 0.1 eV.", "The formation energy is relative to fcc Ca, hcp Mg and fcc Rh.", "Our list of phases has no other structure of this formula, so none was compared."], "structure": {"cell": {"a": 7.618, "c": 3.047}, "sites": [["Ca", "2a", 0, 0, 0], ["Mg", "4g", 0.1288, 0.6288, 0], ["Rh", "4h", 0.3348, 0.8348, 0.5]], "relaxed_in": "r²SCAN", "before_relaxation": {"source": "a calculated one from the Alexandria database", "space_group": "P4/mbm", "cell": {"a": 7.703, "c": 3.055}, "sites": [["Ca", "2a", 0, 0, 0], ["Mg", "4g", 0.1285, 0.6285, 0], ["Rh", "4h", 0.3335, 0.8335, 0.5]]}}, "values": {"formation_energy_eV_per_atom": -0.361, "energy_above_hull_meV_per_atom": 73, "cohesive_energy_eV_per_atom": 3.64, "band_gap_eV": 0.0, "states_at_fermi_level_per_eV_per_atom": 0.3, "unenhanced_sommerfeld_coefficient_mJ_per_K2_per_mol_of_atoms": 0.7, "density_g_per_cm3": 5.53, "volume_Å3_per_atom": 17.68, "magnetic_order": "none", "dimensions_of_bonding": 3, "is_polar": false, "nearest_neighbours_Å": {"Mg–Rh": 2.69, "Ca–Mg": 2.99}, "neighbours": {"Ca": "4 Mg at 2.99 Å, 2 Ca at 3.05 Å and 8 Rh at 3.23 Å", "Mg": "6 Rh (2 at 2.69 and 4 at 2.72 Å), 3 Mg (1 at 2.78 and 2 at 3.05 Å) and 2 Ca at 2.99 Å", "Rh": "6 Mg (2 at 2.69 and 4 at 2.72 Å), 2 Rh at 3.05 Å and 4 Ca at 3.23 Å"}, "lowest_mixture_of_other_formulas": [{"formula": "Mg3Rh2", "space_group": "I4/mmm", "share_of_atoms": 0.5, "formation_energy_eV_per_atom": -0.446, "structure_is_by_analogy": true}, {"formula": "Ca2MgRh2", "space_group": "Immm", "share_of_atoms": 0.5, "formation_energy_eV_per_atom": -0.423, "structure_is_from": "OQMD"}], "energy_above_that_mixture_meV_per_atom": 73}, "notes_on_the_results": {"notes": ["No lower state came from starting with parallel spins.", "Its electrons could fill whole bands, but these overlap the next by at least 1.48 eV."]}, "run_times": {"relaxation_and_ground_state": ["The learned potential PET-MAD, first guess at the structure, which DFT may not use (10 atoms): 15 s on 4 vCPUs (Intel Xeon).", "r²SCAN single point, 5 runs (10 atoms): from 16 s (72 k-points, spin-polarised) to 41 s (500 k-points) on 4 vCPUs (Intel Xeon), summing to 2.5 min.", "r²SCAN relaxation (10 atoms, 216 k-points, 5 steps): 18 s on 4 vCPUs (AMD EPYC).", "r²SCAN relaxation (10 atoms, 500 k-points, 4 steps): 11 s on 16 vCPUs (AMD EPYC).", "r²SCAN single point with band energies (10 atoms, 252 k-points, bands at 141 k-points): 10 s on 16 vCPUs (Intel Xeon).", "Together these used 18 vCPU-minutes."]}}